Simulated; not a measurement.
{"formula": "C4H4ILiO5", "space_group": "P2_1/c", "property": "spin–orbit splittings at the band edges", "method": {"name": "r²SCAN with spin–orbit coupling", "program": "dft", "known_error": "In our tests on 11 semiconductors with no atom heavier than tellurium, r²SCAN's split-off energies were typically 5% under the measured ones (in Carrier and Wei, arXiv:cond-mat/0403409), while its gaps are usually too narrow, and its spin splittings have had only one test against measurement (Sakano et al., arXiv:1205.3005)."}, "notes": ["The bands, and so the gap, were made self-consistent with spin–orbit coupling, with no atom moved.", "The crystal has an inversion, which with time reversal keeps every level twofold, so no band's spins are split.", "Coordinates of k are in the reciprocal axes of the conventional cell.", "The remaining notes are on the crystal's structure and ground state.", "The gap in r²SCAN+rVV10 is typically 20 to 30% too narrow, by our tests.", "With spin–orbit coupling a gap in r²SCAN+rVV10 is usually too narrow, so it needn't be nearer the real one than the gap without."], "caution": "The crystal's structure or ground state is in some doubt; see the notes after the results.", "structure": {"cell": {"a": 7.325, "b": 6.651, "c": 15.644, "beta": 107.95}, "sites": [["Li", "4e", 0.1509, 0.0366, 0.4659], ["H", "4e", 0.1264, 0.5809, 0.2027], ["H", "4e", 0.2444, 0.6009, 0.4362], ["H", "4e", 0.3666, 0.1731, 0.0362], ["H", "4e", 0.4538, 0.2237, 0.4696], ["C", "4e", 0.1699, 0.7289, 0.2307], ["C", "4e", 0.1907, 0.7515, 0.3268], ["C", "4e", 0.1989, 0.6917, 0.5817], ["C", "4e", 0.2076, 0.6331, 0.6763], ["O", "4e", 0.0949, 0.6607, 0.048], ["O", "4e", 0.1785, 0.5875, 0.8624], ["O", "4e", 0.2227, 0.5786, 0.3698], ["O", "4e", 0.2999, 0.5951, 0.5437], ["O", "4e", 0.3758, 0.1981, 0.5082], ["I", "4e", 0.3105, 0.1554, 0.2176]], "relaxed_in": "r²SCAN+rVV10", "starting_structure": "a measured one from the Crystallography Open Database"}, "values": {"r²SCAN_gap_without_the_coupling_eV": 2.74, "r²SCAN_gap_with_the_coupling_eV": 2.59, "valence_top_at": "near k = (0, 0.17, 0.25)", "conduction_bottom_at": "near k = (0.5, 0.17, 0)", "valence_spin_splitting_meV": 0, "valence_spin_splitting_coefficient_α_eV_Å": 0, "conduction_spin_splitting_meV": 0, "conduction_spin_splitting_coefficient_α_eV_Å": 0}, "ground_state": {"method": "r²SCAN+rVV10", "program": "dft", "energy_above_hull_meV_per_atom": 177, "magnetic_order": "none"}, "notes_on_the_results": {"notes": ["Without the coupling, neither edge is a threefold level that lies clear of the other bands, so no split-off energy is given.", "The remaining notes are on the crystal's structure and ground state.", "Its volume ends 7% smaller than in the measured structure from which it began. The calculation leaves out thermal and zero-point expansion.", "The ground state's band edges weren't searched for again with spin–orbit coupling, so its gap with that may be too wide."]}, "run_times": {"this_property": ["r²SCAN single point, 2 runs (60 atoms): 10 s (18 k-points) and 22 s (60 k-points) on 16 vCPUs (AMD EPYC).", "r²SCAN single point with band energies, 2 runs (60 atoms, 18 k-points): 15 s (bands at 20 k-points) and 25 s (bands at 42 k-points) on 16 vCPUs (AMD EPYC).", "r²SCAN+SOC single point with band energies (60 atoms, 18 k-points, with a search for the band edges over many further k-points): 69 s on 16 vCPUs (AMD EPYC).", "Together these used 38 vCPU-minutes."]}}